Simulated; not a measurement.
{"formula": "Li2GeBr4", "space_group": "Fdd2", "property": "electric field gradients and quadrupole couplings", "method": {"name": "r²SCAN+rVV10", "program": "dft", "known_error": "In our tests on 74 crystals, 83 quadrupole couplings of various elements lay typically 10% from the measured ones, and within 25% four times in five, though small ones can be far off."}, "notes": ["The gradients are for atoms at rest. Vzz is the tensor's principal value of largest size. A coupling is the size of eQVzz/h, for the isotope's tabulated quadrupole moment Q (Stone, IAEA, INDC(NDS)-0833, 2021). A site's number counts its element's sites in the structure's order.", "The remaining notes are on the crystal's structure and ground state.", "The gap of a halide in r²SCAN+rVV10 is typically 25 to 35% too narrow, by our tests."], "values": {"sites": {"Li": {"Vzz_1e21_V_per_m2": 0.037, "asymmetry": 0.16, "isotope": "7Li", "quadrupole_coupling_size_MHz": 0.035, "highest_NQR_line_MHz": 0.018}, "Ge": {"Vzz_1e21_V_per_m2": 0.53, "asymmetry": 0.72, "isotope": "73Ge", "quadrupole_coupling_size_MHz": 2.51, "highest_NQR_line_MHz": 0.4}, "Br1": {"Vzz_1e21_V_per_m2": 14.0, "asymmetry": 0.42, "Vzz_axis": "at 89° to its shortest bond (to Li)", "isotope": "79Br", "quadrupole_coupling_size_MHz": 104, "highest_NQR_line_MHz": 53.7}, "Br2": {"Vzz_1e21_V_per_m2": 18.1, "asymmetry": 0.5, "Vzz_axis": "towards a neighbouring Ge", "isotope": "79Br", "quadrupole_coupling_size_MHz": 135, "highest_NQR_line_MHz": 70.5}}}, "structure": {"cell": {"a": 13.018, "b": 14.02, "c": 7.661}, "sites": [["Li", "16b", 0.0245, 0.2308, 0], ["Ge", "8a", 0, 0, 0.2359], ["Br", "16b", 0.1141, 0.3321, 0.7535], ["Br", "16b", 0.1179, 0.3259, 0.2583]], "relaxed_in": "r²SCAN+rVV10", "starting_structure": "a calculated one from the Alexandria database"}, "ground_state": {"method": "r²SCAN+rVV10", "program": "dft", "energy_above_hull_meV_per_atom": 26, "magnetic_order": "none"}, "notes_on_the_results": {"notes": ["By Löwdin's projections, Br1's p orbital along the axis of Vzz holds 1.69 electrons, and the two across it 1.89 each on average; Br2's p orbital along the axis of Vzz holds 1.69 electrons, and the two across it 1.92 each on average. These counts move charge from anions to cations, so they compare only between sites with like neighbours, and to about 0.03 electron. In our tests such counts followed large changes of a gradient, but not always those of about 10%."]}, "run_times": {"this_property": ["r²SCAN+rVV10 single point with electric field gradients (14 atoms, 5×5×5 k-mesh): 56 s on 4 vCPUs (Intel Xeon).", "r²SCAN+rVV10 single point (14 atoms, 5×5×5 k-mesh): 60 s on 4 vCPUs (Intel Xeon).", "Together these used 7.7 vCPU-minutes."]}}